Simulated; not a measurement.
{"title": "On Rh(111) with an adatom, one Rh atom takes 3 HCOO", "sort": "ligands on a metal's adatom", "process": "A model of a step in thermal atomic layer etching. Materials and reagents are varied systematically, so this pair needn't be a known or workable etch.", "surface": "Rh(111) with an adatom. The reacting atom is the added Rh. It starts with 3 Rh as neighbours.", "notation": "Each energy is that of its equation's right side less the left, so it's negative where energy is released. What isn't in square brackets is a gas.", "series": [{"series": "On metals with an adatom, a metal atom takes 3 HCOO", "what_changes": "the surface", "here": "Rh(111) with an adatom"}, {"series": "On a face-centred cubic metal's (111) face with an adatom, a metal atom takes 3 HCOO", "what_changes": "the metal", "here": "Rh"}, {"series": "On Rh(111) with an adatom, one Rh atom takes 3 of an anionic ligand", "what_changes": "the ligand", "here": "HCOO"}, {"series": "On Rh(111) with an adatom, one Rh atom takes one HCOO after another", "what_changes": "their number", "here": 3}], "method": {"slab": "The slab was cut from the crystal at r²SCAN+rVV10's lattice, with 3 atomic layers, of which the lowest is held at the bulk's places. One further atom sits where the crystal would go on. For this record DFT relaxed all but the 25 held atoms of the slab's 76 (Rh₇₆), in a periodic cell of 13.39 by 13.39 Å at 60° (1.55 nm²) that is 25 Å high.", "dft": "Plane-wave PAW DFT in our DFT code, with a cutoff of 570 eV (around which the plane waves fade out), a 3×3 mesh of k-points centred on Γ, Gaussian smearing of 0.1 eV and a dipole correction. Each gas is one molecule in a box, at the same cutoff. Structures were converged on r²SCAN+rVV10's own forces, to 0.03 eV/Å unless a doubt says otherwise, by our optimiser, in which a learned potential only chooses the next point. Each energy is then a single point with a search for lower electronic states, magnetic ones included. The values in rev-vdW-DF2 and RPBE are such single points on r²SCAN+rVV10's structures, and not those methods' own minima or saddles. RPBE has no dispersion term, so can put a state that dispersion binds, as it does a large adsorbed molecule, far too high.", "search": "Each changed surface was searched with the potential PET-MAD-S 1.6, learned from r²SCAN without spin, with D3(BJ) added, in 144 to 192 relaxations from random starts, short hot dynamics and ligands placed anew. The lowest forms were then annealed and ranked again by a second learned potential, for further starts. Only forms in which every ligand is whole and bonded to the reacting atom, and no other metal atom has moved by over 1.6 Å, were counted. Each ligand also had to be no more than 0.3 Å further from the adatom than from the terrace. Molecules' shapes and spins were searched with the learned potential OrbMol-v2. DFT relaxed the lowest one or few of each, and its own lowest is given. A lower form may exist.", "crystal": "The bulk crystal is Rh in the space group Fm-3m, relaxed in r²SCAN+rVV10, with a 21×21×21 mesh of k-points."}, "known_errors": ["This sort of step hasn't been checked against measurements on surfaces.", "A search with twice the effort and another seed led DFT to a form of one of the changed surfaces over 0.1 eV lower in 11 of 46 repeated cases (by up to 1.33 eV). Those repeats were made without any deeper search. On halides, slabs with 1.5 to 2.1 times the atoms changed 12 cases' energies by 0.076 eV on average (2.1% of their mean size), and by at most 0.22. VASP, on the same structures and where it found the same total moments, changed 26 cases' energies by 0.035 eV on average (1.3% of their mean size), and by at most 0.18. A finer k-mesh changed 24 cases' energies by 0.007 eV on average (0.2% of their mean size), and by at most 0.08.", "Molecules and crystals passed our check of the changes between like cases, against measured or tabulated enthalpies, which include the vibrations that these energies lack. r²SCAN+rVV10's mean errors, with their shares of the enthalpies' mean size, were 0.17 eV (5%) for 19 sublimations of halides, 0.10 eV (9%) for 13 gaseous dimers and adducts, 0.31 eV (33%) for 9 gas reactions that each exchange two to four F for Cl (half of it from InF₃ alone) and 0.33 eV (35%) for 4 reactions that form gaseous acetylacetonates. In the first two groups its values mostly lie above the enthalpies. On r²SCAN+rVV10's structures the four shares were 4, 8, 50 and 52% in HSE06-D3(BJ); 11, 10, 39 and 46% in rev-vdW-DF2; 43, 42, 41 and 53% in RPBE; 4, 5, 35 and 24% in ωB97M-V.", "Energies are electronic ones, extrapolated to no smearing, with no zero-point, thermal or entropy terms and no spin–orbit coupling. They hold for this slab and coverage, and the slab's size wasn't varied for this case.", "These are differences between minima. No barrier was calculated, nor any decomposition of the ligands, and each gas is the one written molecule, though some would condense or form larger ones."], "doubts": ["Some of these results are doubtful; see the notes after them."], "values": [{"quantity": "energy to take up the last ligand from its acid", "definition": "[the surface with 2 HCOO on its Rh atom] + HCOOH → [the surface with 3 HCOO on its Rh atom] + 0.5 H₂", "eV": {"r²SCAN+rVV10": -0.88, "rev-vdW-DF2": -0.5, "RPBE": 0.59}, "agreement": "The 2 methods with dispersion agree on the sign, and span 0.38 eV, or 43% of r²SCAN+rVV10's value. RPBE, without dispersion, has the opposite sign to r²SCAN+rVV10."}, {"quantity": "energy for the atom to leave with its ligands", "definition": "[the surface with 3 HCOO on its Rh atom] → [the surface without its Rh atom] + Rh(HCOO)₃", "eV": {"r²SCAN+rVV10": 3.85, "rev-vdW-DF2": 3.19, "RPBE": 1.16}, "agreement": "The 2 methods with dispersion agree on the sign, and span 0.66 eV, or 17% of r²SCAN+rVV10's value. RPBE, without dispersion, has the same sign as r²SCAN+rVV10."}, {"quantity": "energy of the whole removal from this site", "definition": "[the starting surface] + 3 HCOOH → [the surface without its Rh atom] + Rh(HCOO)₃ + 1.5 H₂", "eV": {"r²SCAN+rVV10": 0.52, "rev-vdW-DF2": 0.63, "RPBE": 1.07}, "agreement": "The 2 methods with dispersion agree on the sign, and span 0.11 eV, or 21% of r²SCAN+rVV10's value. RPBE, without dispersion, has the same sign as r²SCAN+rVV10."}, {"quantity": "energy of the whole removal from the bulk crystal", "definition": "[one Rh atom's share of the bulk crystal] + 3 HCOOH → Rh(HCOO)₃ + 1.5 H₂", "eV": {"r²SCAN+rVV10": 2.11, "rev-vdW-DF2": 2.25, "RPBE": 2.37}, "agreement": "The 2 methods with dispersion agree on the sign, and span 0.14 eV, or 7% of r²SCAN+rVV10's value. RPBE, without dispersion, has the same sign as r²SCAN+rVV10."}], "notes": ["In the search for the surface with 3 HCOO on its Rh atom, the learned potential met a form 0.22 eV below its own lowest, in which a ligand was no longer bonded to the reacting atom, and which DFT didn't calculate. That form was passed over, so the state may be metastable.", "In rev-vdW-DF2 the atoms' moments differ much from r²SCAN+rVV10's in the starting surface, the surface with 2 HCOO on its Rh atom and the surface with 3 HCOO on its Rh atom.", "In RPBE the atoms' moments differ much from r²SCAN+rVV10's in the starting surface, the surface with 2 HCOO on its Rh atom and the surface with 3 HCOO on its Rh atom."], "states": {"about": "All of these are r²SCAN+rVV10's, unless a key names another method. An atom's number is its place in the cell, and a bonded neighbour is any atom within about 1.3 times the sum of the covalent radii. Atoms' moments are Hirshfeld's. Where a molecule has no bound empty level, its LUMO is a state of its box. A d band's centre is taken from 10 eV below the Fermi level to 5 eV above. The dipole is the whole cell's, and is positive where its positive end is on top. Numbers differ from state to state. Positions are those of the reacting atom, its ligands and their bonded neighbours, or of the atoms around a vacancy, with the vacuum along +z.", "each": [{"state": "the starting surface", "formula": "Rh₇₆", "bonded_neighbours_Å": {"Rh76": "Rh63 2.48, Rh64 2.48, Rh68 2.48"}, "bonds_that_tie_it_to_the_surface_Å": {"Rh76": [2.48, 2.48, 2.48]}, "bader_charges_e": {"Rh76": 0.04}, "moments_muB": {"cell": 1.03, "Rh76": 1.15}, "work_function_eV": 4.85, "d_band_centres_from_the_fermi_level_eV": {"Rh76": -1.54}, "cell's_moment_by_method_muB": {"r²SCAN+rVV10": 1.0, "rev-vdW-DF2": 0.0, "RPBE": 0.5}, "dipole_e_Å": 0.24, "positions_Å": "Rh63 8.00 4.62 10.31; Rh64 10.75 4.62 10.31; Rh68 9.38 7.00 10.31; Rh76 9.37 5.41 12.22"}, {"state": "the surface with 2 HCOO on its Rh atom", "formula": "Rh₇₆C₂H₂O₄", "other_starts_relaxed_by_dft_lie_higher_by_eV": [0.09, 0.26], "bonded_neighbours_Å": {"Rh76": "O83 2.07, O77 2.07, Rh63 2.40, Rh59 2.47, Rh64 2.47"}, "bonds_that_tie_it_to_the_surface_Å": {"Rh76": [2.4, 2.47, 2.47]}, "ligands'_bonds_to_metal_atoms_Å": ["HCOO: O77–Rh76 2.07, O79–Rh68 2.09", "HCOO: O81–Rh58 2.09, O83–Rh76 2.07"], "rise_from_its_starting_place_Å": -0.12, "bader_charges_e": {"Rh76": 0.5, "O77": -1.17, "O79": -1.19, "O81": -1.19, "O83": -1.17, "sum over the ligands": -1.15}, "moments_muB": {"cell": 3.59, "Rh76": 0.34, "O77": 0.0, "O79": 0.0, "O81": 0.0, "O83": 0.0}, "work_function_eV": 4.97, "d_band_centres_from_the_fermi_level_eV": {"Rh76": -1.73}, "dipole_e_Å": 0.16}, {"state": "the surface with 3 HCOO on its Rh atom", "formula": "Rh₇₆C₃H₃O₆", "other_starts_relaxed_by_dft_lie_higher_by_eV": [0.07, 0.1], "bonded_neighbours_Å": {"Rh76": "O79 2.07, O81 2.09, O85 2.11, Rh59 2.52, Rh63 2.60, Rh58 3.01"}, "bonds_that_tie_it_to_the_surface_Å": {"Rh76": [2.52, 2.6, 3.01]}, "ligands'_bonds_to_metal_atoms_Å": ["HCOO: O77–Rh57 2.17, O79–Rh58 2.09, O79–Rh76 2.07", "HCOO: O81–Rh64 2.19, O81–Rh76 2.09, O83–Rh60 2.12", "HCOO: O85–Rh76 2.11, O87–Rh54 2.12"], "rise_from_its_starting_place_Å": 0.22, "bader_charges_e": {"Rh76": 0.63, "O77": -1.18, "O79": -1.18, "O81": -1.16, "O83": -1.18, "O85": -1.19, "O87": -1.21, "sum over the ligands": -1.78}, "moments_muB": {"cell": -0.81, "Rh76": 0.02, "O77": 0.01, "O79": 0.0, "O81": 0.0, "O83": 0.01, "O85": 0.0, "O87": 0.0}, "work_function_eV": 4.53, "d_band_centres_from_the_fermi_level_eV": {"Rh76": -1.44}, "cell's_moment_by_method_muB": {"r²SCAN+rVV10": 0.8, "rev-vdW-DF2": 0.0, "RPBE": 0.0}, "dipole_e_Å": 0.51, "positions_Å": "Rh54 8.04 0.00 10.36; Rh57 4.02 2.31 10.34; Rh58 6.67 2.32 10.24; Rh59 9.34 2.30 10.24; Rh60 12.06 2.32 10.32; Rh63 8.01 4.66 10.34; Rh64 10.70 4.64 10.33; Rh76 8.52 3.21 12.44; O77 4.36 2.39 12.48; C78 5.48 2.53 12.98; O79 6.58 2.48 12.32; H80 5.57 2.70 14.06; O81 10.41 4.10 12.43; C82 11.17 3.21 13.00; O83 12.00 2.50 12.44; H84 11.04 3.12 14.09; O85 8.86 1.61 13.77; C86 8.55 0.41 13.53; O87 8.16 -0.15 12.48; H88 8.64 -0.26 14.40"}, {"state": "HCOOH", "formula": "CH₂O₂", "bonded_neighbours_Å": {"H1": "O2 0.97"}, "bader_charges_e": {"H1": 0.59, "O4": -1.21}}, {"state": "H₂", "formula": "H₂", "bonded_neighbours_Å": {"H1": "H2 0.74"}, "bader_charges_e": {"H1": 0.0, "H2": 0.0}}, {"state": "the surface without its Rh atom", "formula": "Rh₇₅", "work_function_eV": 5.12, "dipole_e_Å": 0.0}, {"state": "Rh(HCOO)₃", "formula": "RhC₃H₃O₆", "bonded_neighbours_Å": {"Rh1": "O4 2.06, O12 2.06, O8 2.06, O2 2.06, O6 2.06, O10 2.06, C3 2.40, C7 2.40, C11 2.40"}, "bader_charges_e": {"Rh1": 1.38, "O2": -1.11, "O4": -1.11, "O6": -1.11, "O8": -1.11, "O10": -1.11, "O12": -1.11}, "homo_lumo_gap_eV": {"r²SCAN+rVV10": 2.95}, "positions_Å": "Rh1 8.65 8.67 9.06; O2 10.55 8.91 8.31; C3 10.07 8.90 7.14; O4 8.82 8.77 7.01; H5 10.72 9.00 6.26; O6 8.22 6.67 8.82; C7 7.02 6.91 9.14; O8 6.70 8.10 9.42; H9 6.27 6.11 9.17; O10 8.83 8.94 11.09; C11 8.86 10.19 10.90; O12 8.78 10.61 9.71; H13 8.96 10.89 11.74"}]}, "notes_on_the_results": {"doubts": ["r²SCAN makes this metal's bare face weakly magnetic, where RPBE doesn't, so its energies can include a change of that magnetism.", "The program warned of the electronic state or energy of the surface with 2 HCOO on its Rh atom (changed order, unconfirmed state)."]}, "run_times": ["r²SCAN+rVV10 relaxation in our DFT code, with the learned potential PET-MAD choosing the steps, 7 runs (76 to 88 atoms): 4,007 to 8,797 s each on 32 vCPUs (AMD EPYC, Intel Xeon).", "r²SCAN+rVV10 single point in our DFT code, with a search for lower electronic states, 7 runs (76 to 88 atoms): 2,558 to 6,835 s each on 32 vCPUs (AMD EPYC, Intel Xeon).", "rev-vdW-DF2 single point in our DFT code, with a search for lower electronic states, 3 runs (76 to 88 atoms): 334 to 928 s each on 32 vCPUs (AMD EPYC, Intel Xeon).", "RPBE single point in our DFT code, with a search for lower electronic states, 3 runs (76 to 88 atoms): 247 to 619 s each on 32 vCPUs (AMD EPYC, Intel Xeon).", "search for low forms with the learned potential PET-MAD and D3(BJ), 4 runs (75 to 88 atoms): 748 to 2,347 s each on 16 vCPUs (AMD EPYC, Intel Xeon).", "anneals by molecular dynamics, and relaxations with a learned potential, and not DFT, 3 runs (75 to 88 atoms): 72 to 142 s each on one shared H100.", "search for a molecule's low forms with the learned potential OrbMol-v2, 3 runs (2 to 13 atoms): 11 to 55 s each on 8 vCPUs (AMD EPYC).", "r²SCAN+rVV10 relaxation of a molecule in our DFT code, with the learned potential OrbMol-v2 choosing the steps, 3 runs (2 to 13 atoms): 10 to 49 s each on 16 vCPUs (AMD EPYC).", "r²SCAN+rVV10 single point of a molecule in our DFT code, with a search for lower electronic states, 2 runs (2 to 5 atoms): 37 to 40 s each on 8 vCPUs (AMD EPYC).", "rev-vdW-DF2 single point of a molecule in our DFT code, with a search for lower electronic states, 2 runs (2 to 5 atoms): 16 to 21 s each on 8 vCPUs (AMD EPYC).", "RPBE single point of a molecule in our DFT code, with a search for lower electronic states, 2 runs (2 to 5 atoms): 8 to 13 s each on 8 vCPUs (AMD EPYC).", "r²SCAN+rVV10 relaxation in our DFT code, with the learned potential PET-MAD choosing the steps (75 atoms): 273 s on 16 vCPUs (AMD EPYC).", "r²SCAN+rVV10 single point in our DFT code, with a search for lower electronic states (75 atoms): 2,600 s on 16 vCPUs (AMD EPYC).", "rev-vdW-DF2 single point in our DFT code, with a search for lower electronic states (75 atoms): 638 s on 16 vCPUs (AMD EPYC).", "RPBE single point in our DFT code, with a search for lower electronic states (75 atoms): 964 s on 16 vCPUs (Intel Xeon).", "r²SCAN+rVV10 single point of a molecule in our DFT code, with a search for lower electronic states (13 atoms): 81 s on 16 vCPUs (AMD EPYC).", "rev-vdW-DF2 single point of a molecule in our DFT code, with a search for lower electronic states (13 atoms): 46 s on 16 vCPUs (AMD EPYC).", "RPBE single point of a molecule in our DFT code, with a search for lower electronic states (13 atoms): 24 s on 16 vCPUs (AMD EPYC).", "r²SCAN+rVV10 single point of the bulk crystal in our DFT code, with a search for lower electronic states (1 atoms): 11 s on 16 vCPUs (Intel Xeon).", "rev-vdW-DF2 single point of the bulk crystal in our DFT code, with a search for lower electronic states (1 atoms): 6 s on 16 vCPUs (AMD EPYC).", "RPBE single point of the bulk crystal in our DFT code, with a search for lower electronic states (1 atoms): 6 s on 16 vCPUs (AMD EPYC)."]}